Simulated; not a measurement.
{"formula": "SrAu2F8", "space_group": "I422", "property": "lattice thermal conductivity", "of": {"temperature_K": 600}, "method": {"name": "the phonons' Boltzmann equation with three-phonon, four-phonon and isotope scattering, and wave-like tunnelling between branches, on forces from r²SCAN", "program": "The DFT code, phono3py 4.13 and FourPhonon 1.3, with our own scripts for the force constants", "known_error": "In our tests near 300 K, some in PBEsol, crystals that were too anharmonic for this method or had imaginary modes came out at 0.3 to 4 times the measured value."}, "notes": ["The crystal is taken as perfectly ordered, and any mixing of its elements on one kind of site, as in a solid solution, would usually lower the conductivity, and greatly if their masses differ widely.", "Wavevectors q are in the reciprocal axes of the conventional cell.", "The values leave out spin–orbit coupling.", "The remaining notes are on the crystal's structure and ground state.", "In our tests on compounds of Rh, Ir, Pd, Pt or Au with oxygen or a halogen, the gap in r²SCAN was typically 30 to 50% narrower than HSE06's, which may itself be too wide."], "caution": "Some of these results are doubtful; see the notes after them.", "structure": {"cell": {"a": 5.729, "c": 11.086}, "sites": [["Sr", "2a", 0, 0, 0], ["Au", "4d", 0, 0.5, 0.25], ["F", "16k", 0.164, 0.3244, 0.8726]], "relaxed_in": "r²SCAN", "starting_structure": "a calculated one, made by putting other elements into a structure from the Materials Project or the Crystallography Open Database and relaxing it with the learned potential PET-OMat"}, "values": {"conductivity_W_per_m_K": null}, "ground_state": {"method": "r²SCAN", "program": "dft", "energy_above_hull_meV_per_atom": 7, "magnetic_order": "none"}, "notes_on_the_results": {"notes": ["The conductivity isn't settled, since at 600 K the calculated widths of its phonons are on average 11.2% of their frequencies, and we trust this perturbation theory only up to 8%. Without four-phonon scattering, whose calculated rates are unsure once they are so high, the mean width would be 3.9%. The fitted force constants give no imaginary phonon.", "The solution itself came to 0.82 W/(m K), as a mean over directions. That and the figures below may be far off, and count as no values. In our tests, crystals that were too anharmonic mostly came out at 0.4 to 0.9 times their measured conductivities, but CuI at 4 times. The force constants were fitted to the forces in 126 randomly displaced supercells, with Born charges found by perturbation theory with r²SCAN.", "By direction, the solution came to 0.69 W/(m K) in the plane of a and b, and 1.09 along c.", "The heat capacity is 2.39 MJ/(m³ K). In displacements as large as classical thermal motion's, the cubic forces are 25% of the harmonic ones. The strongest bonds set that figure, which says little of a loosely held atom. Over all the modes, most of which carry little heat, the phonons' widths are on average 11.2% of their frequencies, and would be 3.9% without four-phonon scattering. Four-phonon collisions make 33% of the scattering of those that carry the heat.", "Half of the heat is carried by phonons below 26 cm⁻¹, and nine tenths below 104, in a spectrum that reaches 631 and whose widest gap runs from 283 to 542. Half is carried by free paths of over 8.2 nm, in modes that hold 0.74% of the heat capacity. Half is carried by phonons that are faster than 1.5 km/s, and half by those that live longer than 4.5 ps. These medians follow whichever modes still carry the heat, so more scattering can raise them.", "By frequency, in steps of 20 cm⁻¹ from zero, the shares of the heat are 34, 38, 14, 2, 1, 2, 1, 1 and 1%, with 5% above 180. By branch, counted from the lowest at each wavevector, the first 6 carry 31, 25, 26, 5, 1 and 0%, and the other 27 together 11%.", "These are the 8 modes with the largest shares of the heat on this mesh of 810 wavevectors, each with its number of equivalent wavevectors, its frequency, speed and lifetime, and their joint share: branch 3 at q = (1/9, 0, 0), ×4, 17 cm⁻¹, 2.5 km/s, 24 ps, 6.2%; branch 3 at q = (1/9, 0, 1/5), ×8, 26 cm⁻¹, 2.8 km/s, 9.4 ps, 4.8%; branch 3 at q = (0, 0, 1/5), ×2, 18 cm⁻¹, 3.0 km/s, 30 ps, 4.7%; branch 1 at q = (1/9, 0, 0), ×4, 11 cm⁻¹, 1.7 km/s, 25 ps, 2.9%; branch 1 at q = (1/9, 0, 1/5), ×8, 12 cm⁻¹, 1.3 km/s, 25 ps, 2.9%; branch 1 at q = (1/9, 1/9, 1/5), ×8, 14 cm⁻¹, 1.5 km/s, 17 ps, 2.3%; branch 1 at q = (0, 0, 1/5), ×2, 9 cm⁻¹, 1.5 km/s, 50 ps, 2.1%; branch 2 at q = (1/9, 0, 1/5), ×8, 15 cm⁻¹, 1.6 km/s, 11 ps, 1.9%. The modes nearest Γ also stand for the longer waves that the mesh misses, so their shares, and those of the lowest frequencies, depend on the mesh. The four-phonon rates are sampled at random, so the lifetime and share of a mode that is scattered mostly that way can be far off.", "It would be 46% higher without four-phonon scattering, the same with one isotope of each element, and the same by relaxation times, which treat every collision as resisting the flow. Tunnelling between modes gives 35% of it, or 0.29 W/(m K), which is left out of the shares of the heat above. Our own correction for the longest sound waves, which phono3py's mesh samples poorly, gives 9% of the conductivity. In grains of 100 nm, whose walls scatter every phonon, it is 0.74 W/(m K), or 90% as much. That includes 0.29 W/(m K) of tunnelling, which was calculated again with the walls' scattering added to the modes' widths. Of the heat in those grains, tunnelling aside, half is carried below 32 cm⁻¹ and nine tenths below 116, and the lowest three branches carry 79%. With tunnelling, the conductivity within such a grain is 0.63 W/(m K) along a, 0.63 along b and 0.96 along c. Tunnelling isn't calculated again for the mean values without four-phonon scattering and with one isotope of each element, but is held at 0.29 W/(m K).", "By the fitted force constants, the lowest optical mode at Γ is 45 cm⁻¹, moving the atoms mostly along c, with 66% of its kinetic energy on Au and 34% on F; and the lowest mode of the waves that double the cell, at q = (1/2, 0, 1/2), is 32 cm⁻¹, moving the atoms mostly along c, with 63% of its kinetic energy on Au, 24% on F and 13% on Sr. Under 40 cm⁻¹ the fit can be off by tens of cm⁻¹, and can hide a weak instability. A mode can be low because its atoms are heavy, so these shares needn't show which atom is held most loosely.", "At 600 K its phonons are strongly damped. Heat then also shifts their frequencies, which is left out, and can change the value by a third or more.", "A separate calculation of its harmonic spectrum, by frozen waves, found no imaginary mode at its own wavevectors.", "The remaining notes are on the crystal's structure and ground state.", "The crystal lies 7 meV per atom above another structure of this formula, one built by analogy with a form of BaAu₂F₈, in space group I-4."]}, "run_times": {"this_property": ["Drawing of randomly displaced supercells: 2 s on 4 vCPUs (AMD EPYC).", "r²SCAN single point, 42 runs: from 5 s to 17 s (both of those: 55 atoms, 6 k-points) on 16 vCPUs, summing to 7.1 min.", "r²SCAN single point, 88 runs: from 9 s (33 atoms, 4 k-points) to 31 s (44 atoms, 2×2×2 k-mesh) on 4 vCPUs (AMD EPYC), summing to 29 min.", "r²SCAN DFPT permittivity and Born charges with their ground state (11 atoms, 75 k-points, further k-points of its own for the field's response): 12 s on 16 vCPUs (AMD EPYC).", "phono3py and FourPhonon, phonon Boltzmann transport with three-phonon scattering and randomly sampled four-phonon processes, after a fit of force constants to given forces (11 atoms, 810 three-phonon q-points): 2.7 min on 16 vCPUs (AMD EPYC).", "Together these used 4.6 vCPU-hours."]}}